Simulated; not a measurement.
{"material": "Al(111) on Al-ended AlB₂(0001) (aluminium diboride structure)", "family": "metal films on borides", "design": {"metal": "Al(111)", "substrate": "AlB2(0001):Al"}, "interface": "Al(111) on Al-ended AlB₂(0001) (aluminium diboride structure)", "metal_structure": "fcc", "model": "A clean film on a clean face, at 0 K. It is strained to a common cell with at least six of its atoms to a layer, and never to a smaller one or a multiple of that, even where the two lattices match, so it usually meets the face at many different sites. The work of adhesion is the work to part them, or twice the metal's surface energy if that is less. The contact angle follows from it by the Young–Dupré equation.", "method": "r²SCAN+rVV10 with PAW at 450 eV, in the DFT code. The learned potential PET-MAD searched for the face's reconstruction and the film's placing, and DFT relaxed the lowest that it found, with the ceramic's lower half held and the film's outer layers rigid. There is no dipole correction. Each material's crystal and surface energy, and an insulator's band edges, were calculated once beforehand, and aren't among this design's timed runs.", "check_against_measurements": {"summary": "The work of adhesion was compared with published wetting, mostly read at second hand (Samsonov 1973, Passerone 2006 and 2007, and others). Nearly all is of liquid drops, whose works were divided by 0.78, the median ratio of the liquids' measured tensions to the calculated surface energies. On 18 pairs, changes were 1.21 J/m² off, against 1.36 for predicting none. All 18 were calculated to wet fully, though 13 were measured at over 90°, perhaps on oxidised faces. Each value is then twice the metal's surface energy, whatever the substrate. With one disputed pair, Cu on TiB₂, the method is no better than predicting no change. The height is unchecked. Those pairs are all on TiB₂, ZrB₂ and HfB₂, so the other borides are unchecked, as are films of Sb, Bi and compounds.", "properties": {"work of adhesion": {"bar": "missed, with an error in a change of 1.21 J/m² where at most 0.45 was allowed, and 55% of signs right where 80% were needed", "least_change_taken_as_resolved": "1.3 J/m²"}}}, "warnings": ["This face's ending names its highest atoms, or an ionic crystal's highest cation, which needn't make up its whole outer plane."], "work_of_adhesion_J_per_m2": 1.99, "work_to_part_J_per_m2": 1.99, "work_to_part_before_sides_relax_J_per_m2": 2.05, "work_to_part_by_PET_MAD_J_per_m2": 1.89, "given_back_as_sides_relax_J_per_m2": {"film": 0.03, "ceramic": 0.03}, "contact_angle_degrees": 21, "metal_surface_energy_J_per_m2": 1.03, "ceramic_surface_energy_mean_of_both_faces_J_per_m2": 1.58, "first_layer_above_highest_ceramic_atom_angstrom": 2.35, "first_layer_to_nearest_ceramic_atom": {"Al–B": {"least_angstrom": 4.01, "mean_angstrom": 4.12, "film_atoms": 13, "film_atoms_near_the_least": 13, "near_means_within_angstrom": 0.35}, "Al–Al": {"least_angstrom": 2.6, "mean_angstrom": 2.68, "film_atoms": 13, "film_atoms_near_the_least": 13, "near_means_within_angstrom": 0.35}}, "in_the_top_angstrom_of_a_cell_of_the_bare_face": "1 Al", "area_angstrom2": 93.1, "film_principal_strains": [0.0196, 0.0196], "angle_as_laid_between_film_shortest_in_plane_bond_and_face_shortest_repeat_degrees": 16.1, "k_mesh": [3, 3, 1], "crystals": ["AlB₂ is indexed in P6/mmm, with a = 2.994 Å, c = 3.259 Å, as DFT relaxed it. It started from the Materials Project's entry mp-944, which PET-MAD relaxed first."], "structure_relaxed_by_PET_MAD": {"cell_angstrom": [[-8.981, 5.185, 0.0], [0.0, -10.37, 0.0], [0.0, 0.0, 28.289]], "elements": ["B", "B", "B", "B", "B", "B", "B", "B", "B", "B", "B", "B", "B", "B", "B", "B", "B", "B", "B", "B", "B", "B", "B", "B", "Al", "Al", "Al", "Al", "Al", "Al", "Al", "Al", "Al", "Al", "Al", "Al", "B", "B", "B", "B", "B", "B", "B", "B", "B", "B", "B", "B", "B", "B", "B", "B", "B", "B", "B", "B", "B", "B", "B", "B", "Al", "Al", "Al", "Al", "Al", "Al", "Al", "Al", "Al", "Al", "Al", "Al", "B", "B", "B", "B", "B", "B", "B", "B", "B", "B", "B", "B", "B", "B", "B", "B", "B", "B", "B", "B", "B", "B", "B", "B", "Al", "Al", "Al", "Al", "Al", "Al", "Al", "Al", "Al", "Al", "Al", "Al", "Al", "Al", "Al", "Al", "Al", "Al", "Al", "Al", "Al", "Al", "Al", "Al", "Al", "Al", "Al", "Al", "Al", "Al", "Al", "Al", "Al", "Al", "Al", "Al", "Al", "Al", "Al", "Al", "Al", "Al", "Al", "Al", "Al", "Al", "Al", "Al", "Al", "Al", "Al", "Al", "Al", "Al", "Al", "Al", "Al", "Al", "Al", "Al", "Al", "Al", "Al", "Al"], "positions_angstrom": [[-4.482, -4.324, 5.5], [-5.979, -1.732, 5.5], [-8.972, -1.732, 5.5], [-1.488, -4.324, 5.5], [-2.985, -1.732, 5.5], [-4.482, 0.861, 5.5], [-5.979, -6.916, 5.5], [-7.476, 0.861, 5.5], [-8.972, 3.454, 5.5], [-1.488, -9.509, 5.5], [-2.985, -6.916, 5.5], [-7.476, -4.324, 5.5], [-5.979, -3.46, 5.5], [-7.476, -0.868, 5.5], [-1.489, -6.052, 5.5], [-2.985, -3.46, 5.5], [-4.482, -0.868, 5.5], [-5.979, 1.725, 5.5], [-7.476, -6.052, 5.5], [-8.972, 1.725, 5.5], [-1.489, -0.868, 5.5], [-2.985, -8.645, 5.5], [-4.482, -6.052, 5.5], [-8.972, -3.46, 5.5], [-5.978, -5.187, 6.964], [-7.475, -2.595, 6.964], [-1.488, -7.78, 6.964], [-2.985, -5.187, 6.964], [-4.482, -2.595, 6.964], [-5.978, -0.002, 6.964], [-7.475, 2.59, 6.964], [-8.972, -0.002, 6.964], [-1.488, -2.595, 6.964], [-2.985, -0.002, 6.964], [-4.482, -7.78, 6.964], [-8.972, -5.187, 6.964], [-4.49, -4.321, 8.723], [-5.987, -1.728, 8.723], [0.0, -6.913, 8.723], [-1.497, -4.321, 8.723], [-2.994, -1.728, 8.723], [-4.49, 0.864, 8.723], [-5.987, 3.457, 8.723], [-7.484, 0.864, 8.723], [0.0, -1.728, 8.723], [-1.497, 0.864, 8.723], [-2.994, -6.913, 8.723], [-7.484, -4.321, 8.723], [-5.987, -3.457, 8.723], [-7.484, -0.864, 8.723], [-1.497, -6.049, 8.723], [-2.994, -3.457, 8.723], [-4.49, -0.864, 8.723], [-5.987, 1.728, 8.723], [-7.484, 4.321, 8.723], [-0.0, -3.457, 8.723], [-1.497, -0.864, 8.723], [-2.994, 1.728, 8.723], [-4.49, -6.049, 8.723], [0.0, -8.642, 8.723], [-5.994, -5.187, 10.326], [-7.491, -2.594, 10.325], [-1.501, -7.778, 10.326], [-3.0, -5.185, 10.328], [-4.498, -2.593, 10.327], [-5.995, -0.0, 10.323], [-7.49, 2.592, 10.322], [-0.005, -5.184, 10.325], [-1.504, -2.591, 10.327], [-3.001, 0.001, 10.324], [-4.496, 2.591, 10.323], [-0.007, 0.001, 10.324], [-4.497, -4.331, 11.985], [-5.995, -1.73, 11.956], [-8.974, -1.735, 11.973], [-1.487, -4.323, 11.972], [-3.0, -1.721, 11.975], [-4.496, 0.864, 11.939], [-5.991, -6.926, 11.939], [-7.48, 0.861, 11.932], [-8.981, 3.457, 11.962], [-1.497, -9.504, 11.977], [-2.99, -6.923, 11.963], [-7.49, -4.331, 11.977], [-6.0, -3.464, 11.956], [-7.488, -0.867, 11.961], [-1.489, -6.059, 11.956], [-2.995, -3.456, 11.987], [-4.5, -0.863, 11.97], [-5.989, 1.722, 11.975], [-7.487, -6.053, 11.951], [-8.976, 1.732, 11.976], [-1.497, -0.857, 11.944], [-2.992, -8.648, 11.95], [-4.491, -6.062, 11.976], [-8.982, -3.461, 11.933], [-5.998, -5.303, 13.596], [-7.492, -2.676, 13.63], [-1.408, -7.754, 13.636], [-2.929, -5.203, 13.535], [-4.573, -2.622, 13.55], [-6.05, -0.005, 13.635], [-7.467, 2.614, 13.62], [-8.914, 0.067, 13.609], [-1.532, -2.495, 13.562], [-3.072, 0.054, 13.607], [-4.442, -7.828, 13.614], [-9.038, -5.166, 13.64], [-1.254, -3.268, 15.99], [-3.964, -2.307, 16.015], [-3.462, -5.134, 16.032], [-2.766, -7.964, 15.912], [-1.887, -0.423, 15.902], [-6.79, -1.486, 15.915], [-6.142, -4.199, 15.938], [-5.515, -7.086, 15.908], [-4.704, 0.454, 15.901], [-0.709, -6.023, 15.935], [-8.91, -3.534, 15.874], [-8.171, 4.009, 15.908], [-7.511, 1.187, 15.89], [-0.818, -1.566, 18.207], [-3.572, -0.73, 18.223], [-2.9, -3.55, 18.249], [-2.242, -6.36, 18.223], [-1.526, -9.132, 18.183], [-6.352, 0.052, 18.206], [-5.669, -2.718, 18.223], [-5.025, -5.531, 18.234], [-4.311, 2.042, 18.202], [-9.112, 0.803, 18.225], [-8.435, -1.958, 18.188], [-7.755, -4.734, 18.188], [-7.063, 2.824, 18.202], [-0.379, 0.043, 20.486], [-3.142, 0.841, 20.486], [-2.452, -1.951, 20.486], [-1.761, -4.743, 20.486], [-1.07, -7.535, 20.486], [-5.906, 1.639, 20.486], [-5.215, -1.153, 20.486], [-4.524, -3.945, 20.486], [-3.833, -6.737, 20.486], [-8.669, 2.436, 20.486], [-7.978, -0.355, 20.486], [-7.287, -3.147, 20.486], [-6.596, -5.939, 20.486], [-1.3, -3.147, 22.789], [-4.063, -2.35, 22.789], [-3.372, -5.142, 22.789], [-2.682, -7.933, 22.789], [-1.991, -0.356, 22.789], [-6.827, -1.552, 22.789], [-6.136, -4.344, 22.789], [-5.445, -7.136, 22.789], [-4.754, 0.442, 22.789], [-0.609, -5.939, 22.789], [-8.899, -3.546, 22.789], [-8.208, 4.032, 22.789], [-7.517, 1.24, 22.789]]}, "structure_relaxed_by_DFT": {"cell_angstrom": [[-8.981, 5.185, 0.0], [0.0, -10.37, 0.0], [0.0, 0.0, 28.289]], "elements": ["B", "B", "B", "B", "B", "B", "B", "B", "B", "B", "B", "B", "B", "B", "B", "B", "B", "B", "B", "B", "B", "B", "B", "B", "Al", "Al", "Al", "Al", "Al", "Al", "Al", "Al", "Al", "Al", "Al", "Al", "B", "B", "B", "B", "B", "B", "B", "B", "B", "B", "B", "B", "B", "B", "B", "B", "B", "B", "B", "B", "B", "B", "B", "B", "Al", "Al", "Al", "Al", "Al", "Al", "Al", "Al", "Al", "Al", "Al", "Al", "B", "B", "B", "B", "B", "B", "B", "B", "B", "B", "B", "B", "B", "B", "B", "B", "B", "B", "B", "B", "B", "B", "B", "B", "Al", "Al", "Al", "Al", "Al", "Al", "Al", "Al", "Al", "Al", "Al", "Al", "Al", "Al", "Al", "Al", "Al", "Al", "Al", "Al", "Al", "Al", "Al", "Al", "Al", "Al", "Al", "Al", "Al", "Al", "Al", "Al", "Al", "Al", "Al", "Al", "Al", "Al", "Al", "Al", "Al", "Al", "Al", "Al", "Al", "Al", "Al", "Al", "Al", "Al", "Al", "Al", "Al", "Al", "Al", "Al", "Al", "Al", "Al", "Al", "Al", "Al", "Al", "Al"], "positions_angstrom": [[-4.482, -4.324, 5.5], [-5.979, -1.732, 5.5], [-8.972, -1.732, 5.5], [-1.488, -4.324, 5.5], [-2.985, -1.732, 5.5], [-4.482, 0.861, 5.5], [-5.979, -6.916, 5.5], [-7.476, 0.861, 5.5], [-8.972, 3.454, 5.5], [-1.488, -9.509, 5.5], [-2.985, -6.916, 5.5], [-7.476, -4.324, 5.5], [-5.979, -3.46, 5.5], [-7.476, -0.868, 5.5], [-1.489, -6.052, 5.5], [-2.985, -3.46, 5.5], [-4.482, -0.868, 5.5], [-5.979, 1.725, 5.5], [-7.476, -6.052, 5.5], [-8.972, 1.725, 5.5], [-1.489, -0.868, 5.5], [-2.985, -8.645, 5.5], [-4.482, -6.052, 5.5], [-8.972, -3.46, 5.5], [-5.978, -5.187, 6.964], [-7.475, -2.595, 6.964], [-1.488, -7.78, 6.964], [-2.985, -5.187, 6.964], [-4.482, -2.595, 6.964], [-5.978, -0.002, 6.964], [-7.475, 2.59, 6.964], [-8.972, -0.002, 6.964], [-1.488, -2.595, 6.964], [-2.985, -0.002, 6.964], [-4.482, -7.78, 6.964], [-8.972, -5.187, 6.964], [-4.49, -4.321, 8.723], [-5.987, -1.728, 8.723], [0.0, -6.913, 8.723], [-1.497, -4.321, 8.723], [-2.994, -1.728, 8.723], [-4.49, 0.864, 8.723], [-5.987, 3.457, 8.723], [-7.484, 0.864, 8.723], [0.0, -1.728, 8.723], [-1.497, 0.864, 8.723], [-2.994, -6.913, 8.723], [-7.484, -4.321, 8.723], [-5.987, -3.457, 8.723], [-7.484, -0.864, 8.723], [-1.497, -6.049, 8.723], [-2.994, -3.457, 8.723], [-4.49, -0.864, 8.723], [-5.987, 1.728, 8.723], [-7.484, 4.321, 8.723], [0.0, -3.457, 8.723], [-1.497, -0.864, 8.723], [-2.994, 1.728, 8.723], [-4.49, -6.049, 8.723], [0.0, -8.642, 8.723], [-5.988, -5.186, 10.318], [-7.487, -2.593, 10.32], [-1.497, -7.774, 10.32], [-2.995, -5.183, 10.315], [-4.494, -2.593, 10.316], [-5.992, 0.0, 10.32], [-7.488, 2.595, 10.319], [-0.001, -5.18, 10.32], [-1.502, -2.589, 10.317], [-3.0, 0.002, 10.318], [-4.49, 2.593, 10.319], [-0.004, 0.002, 10.32], [-4.495, -4.324, 11.983], [-5.998, -1.727, 11.977], [-8.979, -1.727, 11.988], [-1.493, -4.314, 11.978], [-3.002, -1.721, 11.979], [-4.495, 0.865, 11.961], [-5.988, -6.916, 11.96], [-7.485, 0.87, 11.957], [-8.983, 3.465, 11.984], [-1.499, -9.501, 11.993], [-2.99, -6.916, 11.983], [-7.49, -4.322, 11.993], [-5.996, -3.461, 11.966], [-7.49, -0.86, 11.99], [-1.491, -6.048, 11.969], [-2.996, -3.453, 11.979], [-4.502, -0.862, 11.986], [-5.989, 1.729, 11.994], [-7.485, -6.048, 11.979], [-8.979, 1.74, 11.988], [-1.502, -0.854, 11.958], [-2.994, -8.643, 11.975], [-4.488, -6.056, 11.984], [-8.983, -3.456, 11.949], [-5.962, -5.297, 13.646], [-7.498, -2.665, 13.667], [-1.413, -7.745, 13.672], [-2.911, -5.187, 13.586], [-4.583, -2.644, 13.605], [-6.046, -0.007, 13.672], [-7.466, 2.629, 13.664], [-8.932, 0.101, 13.66], [-1.553, -2.474, 13.622], [-3.075, 0.027, 13.653], [-4.429, -7.826, 13.661], [-9.03, -5.162, 13.671], [-1.248, -3.287, 16.081], [-3.945, -2.297, 16.105], [-3.468, -5.133, 16.122], [-2.758, -7.96, 15.999], [-1.872, -0.411, 15.994], [-6.785, -1.49, 16.001], [-6.15, -4.194, 16.029], [-5.524, -7.08, 15.99], [-4.697, 0.466, 15.985], [-0.697, -6.043, 16.022], [-8.907, -3.54, 15.96], [-8.177, 4.015, 15.993], [-7.508, 1.179, 15.974], [-0.815, -1.569, 18.311], [-3.573, -0.729, 18.326], [-2.898, -3.554, 18.357], [-2.24, -6.363, 18.327], [-1.524, -9.136, 18.293], [-6.354, 0.052, 18.304], [-5.667, -2.718, 18.326], [-5.024, -5.534, 18.335], [-4.309, 2.04, 18.302], [-9.108, 0.802, 18.326], [-8.437, -1.962, 18.298], [-7.754, -4.733, 18.299], [-7.06, 2.824, 18.302], [-0.378, 0.041, 20.608], [-3.141, 0.839, 20.608], [-2.45, -1.953, 20.608], [-1.76, -4.745, 20.608], [-1.069, -7.537, 20.608], [-5.904, 1.637, 20.608], [-5.214, -1.155, 20.608], [-4.523, -3.947, 20.608], [-3.832, -6.739, 20.608], [-8.668, 2.434, 20.608], [-7.977, -0.358, 20.608], [-7.286, -3.149, 20.608], [-6.595, -5.941, 20.608], [-1.299, -3.149, 22.911], [-4.062, -2.352, 22.911], [-3.371, -5.144, 22.911], [-2.68, -7.936, 22.911], [-1.99, -0.358, 22.911], [-6.825, -1.554, 22.911], [-6.135, -4.346, 22.911], [-5.444, -7.138, 22.911], [-4.753, 0.44, 22.911], [-0.608, -5.941, 22.911], [-8.898, -3.548, 22.911], [-8.207, 4.03, 22.911], [-7.516, 1.238, 22.911]]}, "run_times": ["search of a film's placings with PET-MAD (160 atoms): 72 s on 16 vCPUs (Intel Xeon).", "r²SCAN+rVV10 relaxation of a slab, 5 runs (52 to 160 atoms): 44 to 132 s each on 16 vCPUs (AMD EPYC, Intel Xeon)."]}